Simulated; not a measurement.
{"formula": "Cs2NaCoH6", "space_group": "P-3m1", "property": "effective masses", "method": {"name": "r²SCAN without spin–orbit coupling or phonons, as the bare bands' conductivity masses, averaged over each edge's carriers at 300 K", "program": "The DFT code and BoltzTraP2 26.3.1"}, "notes": ["A carrier's mass is the harmonic mean over directions.", "The distance to the next band is the least at one k-point, among the states within 0.1 eV of the edge.", "A density-of-states mass gives the effective density of states at 300 K, and can lie under the conductivity mass where a band isn't parabolic.", "Spin–orbit coupling splits a degenerate valence top, and can make the holes' density-of-states mass lighter.", "Values are capped at 50 mₑ. A heavier mass is only rough, and the interpolation's noise can make it far too light.", "The remaining notes are on the crystal's structure and ground state.", "The gap in r²SCAN is typically 20 to 30% too narrow, by our tests."], "caution": "Some of these results are doubtful; see the notes after them.", "structure": {"cell": {"a": 6.202, "c": 5.398}, "sites": [["Cs", "2d", "1/3", "2/3", 0.2899], ["Na", "1a", 0, 0, 0], ["Co", "1b", 0, 0, 0.5], ["H", "6i", 0.121, 0.879, 0.6622]], "relaxed_in": "r²SCAN", "starting_structure": "a calculated one from the Alexandria database"}, "values": {"electron_mass_mₑ": 1.1, "electron_masses_by_direction_mₑ": {"in the ab plane": 1.1, "along c": 1.2}, "electron_density_of_states_mass_mₑ": 2.3, "effective_density_of_conduction_states_at_300_K_per_cm3": 8.7e+19, "conduction_bottom_at": "M", "distance_to_the_next_conduction_band_eV": 0.61, "hole_mass_mₑ": 50, "hole_masses_by_direction_mₑ": {"in the ab plane": 36, "along c": "over 50"}, "hole_density_of_states_mass_mₑ": 44, "effective_density_of_valence_states_at_300_K_per_cm3": 7.4e+21, "valence_top_at": "Γ", "distance_to_the_next_valence_band_eV": 0.0}, "ground_state": {"method": "r²SCAN", "program": "dft", "energy_above_hull_meV_per_atom": 0, "magnetic_order": "none"}, "notes_on_the_results": {"notes": ["Holes, whose edge lies at Γ: 36.1 mₑ in the ab plane and 210 along c, with a harmonic mean of 49.9. Their density-of-states mass, with all bands and valleys, is 44.2 mₑ. Two bands meet at the edge, to within 5 meV.", "With spin–orbit coupling the valence top is at A, so the holes' masses may differ from these.", "The gap of these bands, 2.36 eV, is well under HSE06's with spin–orbit coupling, 4.16, but HSE06 can overstate the gaps of such compounds, so either may be the nearer."], "on_the_method": {"known_error": "We have no test on bands as narrow as its holes', whose masses depend strongly on the functional, and whose real carriers often hop as small polarons."}}, "run_times": {"this_property": ["r²SCAN single point with band energies, 3 runs (10 atoms, 80 k-points): from 4 s (bands at 1 k-point) to 8 s (bands at 111 k-points) on 4 vCPUs (AMD EPYC), summing to 17 s.", "r²SCAN single point with band energies, 3 runs (10 atoms, 80 k-points): from 11 s (bands at 176 k-points) to 16 s (bands at 320 k-points) on 16 vCPUs (AMD EPYC), summing to 42 s.", "BoltzTraP2, band interpolation and Boltzmann transport (10 atoms, 5 bands, 298 irreducible k-points): 6 s on 4 vCPUs (AMD EPYC).", "Together these used 13 vCPU-minutes."]}}